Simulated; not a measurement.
{"formula": "InN", "space_group": "P6_3mc", "property": "quasiparticle band gap", "method": {"name": "G₀W₀ from HSE06, without phonons or spin–orbit coupling", "program": "dft", "known_error": "In our tests on six crystals whose gaps in r²SCAN are too narrow to start from, G₀W₀ from HSE06 without spin–orbit coupling was 0.1 to 0.5 eV wider than the measured gap."}, "notes": ["The DFT code gives the quasiparticle levels, and our own scripts extrapolate them in plane waves and k-points and interpolate them onto a denser mesh of k-points."], "structure": {"cell": {"a": 3.548, "c": 5.722}, "sites": [["In", "2b", "1/3", "2/3", 0], ["N", "2b", "1/3", "2/3", 0.3794]], "relaxed_in": "r²SCAN", "starting_structure": "a measured one from the Crystallography Open Database"}, "values": {"band_gap_eV": 0.9, "gap_type": "direct", "valence_top_at": "Γ", "conduction_bottom_at": "Γ", "least_direct_gap_eV": 0.9, "numerical_error_eV": 0.08, "quasiparticle_weight_at_valence_top": 0.73, "quasiparticle_weight_at_conduction_bottom": 0.78, "gap_between_the_same_states_in_HSE06_eV": 0.68, "gap_between_the_same_states_with_bare_exchange_eV": 6.1, "band_gap_with_spin_orbit_eV": null}, "measured": ["The measured band gap is about 0.7 eV, at an unstated temperature, by scanning tunnelling spectroscopy, on a film, taken here to be of the form with space group P6_3mc (Eisele et al., Physical Review B, 2016).", "A measured gap includes the effects of vibrations and of spin–orbit coupling, which usually narrow it, and an optical one is lower again by the exciton's binding. Where the gap is indirect, a value that isn't said to be direct or indirect may be the lowest direct gap.", "Measured: band gap 0.7 eV (wurtzite, 298 K, approximate).", "Measured: band gap 0.7 eV (approximate).", "Measured: band gap 0.7 eV (photoluminescence).", "Measured: band gap 0.69 eV.", "Measured: band gap 0.69 eV (wurtzite, 298 K)."], "ground_state": {"method": "r²SCAN", "program": "dft", "energy_above_hull_meV_per_atom": 0, "band_gap_eV": 0.07, "magnetic_order": "none"}, "notes_on_the_results": {"notes": ["On 294 k-points, with the screening and the empty bands cut off at 100 eV, G₀W₀'s gap is an unconverged 0.55 eV. Extrapolating the mesh, from 144 and 294 points, changes that by +0.07 eV. Extrapolating the basis, by runs with harder PAW files and cutoffs of up to 400 eV on a coarser mesh, and by a remainder that is fitted to higher cutoffs in small cells, changes it by +0.28 eV. The numerical error is about ±0.08 eV, mostly from the k-mesh.", "Spin–orbit coupling changes r²SCAN's gap by under 0.02 eV.", "The gap with spin–orbit coupling isn't given. The coupling's effect is taken from r²SCAN's band edges, and without a hybrid the crystal has hardly any gap."]}, "run_times": {"this_property": ["G₀W₀@HSE06 quasiparticle energies with their ground state, 2 runs (4 atoms, 160 bands, 100 eV screening cutoff): 19 s (18 k-points) and 1.8 min (144 k-points) on 4 vCPUs (Intel Xeon).", "G₀W₀@HSE06 quasiparticle energies with their ground state, 4 runs (4 atoms): from 36 s (18 k-points, 326 bands, 165 eV screening cutoff) to 11 min (18 k-points, 1,159 bands, 400 eV screening cutoff) on 16 vCPUs (Intel Xeon), summing to 15 min.", "r²SCAN single point with band energies, 3 runs (4 atoms): from 3 s (847 k-points, bands at 1 k-point) to 4 s (847 k-points, bands at 46 k-points) on 4 vCPUs (Intel Xeon), summing to 10 s.", "r²SCAN+SOC single point with band energies, 2 runs (4 atoms, 600 k-points): 13 s (bands at 7 k-points) and 23 s (with a search for the band edges) on 4 vCPUs (Intel Xeon).", "Together these used 4.3 vCPU-hours."]}}